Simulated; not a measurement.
{"formula": "Y2Mn3Al", "space_group": "R-3m", "property": "electric field gradients and quadrupole couplings", "method": {"name": "r²SCAN", "program": "dft", "known_error": "In our tests on 74 crystals, none a known magnet or with a U, 83 quadrupole couplings lay typically 10% from the measured ones, but small ones can be far off, and in four salts with nearly degenerate d orbitals Fe's Mössbauer splittings were mostly 1.6 to 3 times too large."}, "notes": ["The gradients are for atoms at rest. Vzz is the tensor's principal value of largest size. A coupling is the size of eQVzz/h, for the isotope's tabulated quadrupole moment Q (Stone, IAEA, INDC(NDS)-0833, 2021).", "The remaining notes are on the crystal's structure and ground state.", "r²SCAN can give a metal moments that are too large, or that the real one lacks, and can choose the wrong order.", "r²SCAN's large moments on Mn made several metals' volumes over 5% too large in our tests."], "caution": "Some of these results are doubtful; see the notes after them.", "structure": {"cell": {"a": 5.552, "c": 13.705}, "sites": [["Y", "6c", 0, 0, 0.3756], ["Mn", "9d", 0.5, 0, 0.5], ["Al", "3a", 0, 0, 0]], "relaxed_in": "r²SCAN", "starting_structure": "a guess, made by putting other elements into a known structure and scaling its cell"}, "values": {"sites": {"Y": {"Vzz_1e21_V_per_m2": -4.1, "asymmetry": 0.57}, "Mn": {"Vzz_1e21_V_per_m2": -2.02, "asymmetry": 0.71, "isotope": "55Mn", "quadrupole_coupling_size_MHz": 16.1, "highest_NQR_line_MHz": 4.47}, "Al": {"Vzz_1e21_V_per_m2": 0.29, "asymmetry": 0.67, "Vzz_axis": "at 25° to its shortest bond (to Mn)", "isotope": "27Al", "quadrupole_coupling_size_MHz": 1.01, "highest_NQR_line_MHz": 0.283}}}, "ground_state": {"method": "r²SCAN", "program": "dft", "energy_above_hull_meV_per_atom": 5, "magnetic_order": "antiferromagnetic"}, "notes_on_the_results": {"notes": ["By Löwdin's projections, Al's p orbital along the axis of Vzz holds 0.97 electrons, and the two across it 0.99 each on average. These counts move charge from anions to cations, so they compare only between sites with like neighbours, and to about 0.03 electron. In our tests an imbalance of under 0.2 electron followed the gradient poorly.", "At Y and Mn, a coarser mesh of k-points may change the gradient by up to a quarter, or by 0.04 × 10²¹ V/m² where it is small.", "The gradients are those of the magnetic state, whose order, uneven filling of the orbitals or slight distortion can give a site a gradient or an asymmetry that the structure's symmetry forbids. Where it makes a site's atoms differ, the largest is given. Vzz runs from −2.02 to −1.81 at Mn. An NQR line leaves out the hyperfine field of that order, which would split it.", "The remaining notes are on the crystal's structure and ground state.", "A non-collinear magnetic order, of which none was calculated, is likely to be lower.", "In its magnetic order, a distortion strains the crystal by up to 0.9% and shifts atoms by up to 0.09 Å, which is averaged out in the structure that is given."]}, "run_times": {"this_property": ["r²SCAN single point with electric field gradients, 2 runs (12 atoms, spin-polarised): 77 s (375 k-points) and 2.3 min (800 k-points) on 16 vCPUs (AMD EPYC).", "r²SCAN single point (12 atoms, 375 k-points, spin-polarised): 99 s on 16 vCPUs (AMD EPYC).", "Together these used 84 vCPU-minutes."]}}